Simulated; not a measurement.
{"formula": "Rb3Ce2ThS6", "space_group": "C2/m", "property": "magnetic ground state among collinear orders", "method": {"name": "r²SCAN+rVV10", "program": "dft", "known_error": "On compounds of Ce, Yb and the actinides in our tests, it told rightly whether a magnet has a net moment or is an antiferromagnet in 29 of 41, and gave moments to 30 of 43 that have no magnetic order. Its competing phases and elements may have used any of our builds. Put on one zero, their energies agreed within 0.13 meV per atom in nine of ten, but about one magnetic run in fifty ended in another state."}, "notes": ["The moments are spins alone, and a site's is that within a sphere whose radius is about 0.4 of its atom's shortest bond.", "The values with spin–orbit coupling rest on a further run, with no atom moved and the spins started along c. All the others leave it out. A small change in Ce's spin doesn't show that the coupling matters little.", "r²SCAN leaves the 4f electron of trivalent Ce at the Fermi level, which can make an insulator a metal. A partly filled 4f shell has several states in r²SCAN, and a calculation can end in one that is up to 0.1 eV per atom above the lowest.", "r²SCAN+rVV10 can give a metal moments that are too large, or that the real one lacks, and can choose the wrong order.", "The moment on Ce is the spin alone, without the orbital moment, which opposes the spin and is usually larger."], "caution": "Some of these results are doubtful; see the notes after them.", "values": {"magnetic_order": "antiferromagnetic", "kind_of_order_is_decided_in_this_method": false, "net_moment_μB_per_formula_unit": 0.0, "site_moments_μB": {"Ce": [1.1, -1.1], "Th": [0.05, -0.05]}, "with_spin_orbit": {"sizes_of_spin_moments_μB": {"Ce": 1.09}}, "without_it_on_the_same_k_points": {"sizes_of_spin_moments_μB": {"Ce": 1.1}}, "list_of_orders": [{"order": "the ground state's order (spins opposed in none of the Ce–Ce pairs at 4.21 Å and all at 8.00 Å)", "energy_meV_per_magnetic_atom": -0.5}, {"order": "parallel spins", "energy_meV_per_magnetic_atom": 0}, {"order": "spins opposed in 1/3 of the Ce–Ce pairs at 4.21 Å and none at 8.00 Å", "energy_meV_per_magnetic_atom": 5.9}, {"order": "spins opposed in 2/3 of the Ce–Ce pairs at 4.21 Å and none at 8.00 Å", "energy_meV_per_magnetic_atom": 6.1}, {"order": "spins opposed in all of the Ce–Ce pairs at 4.21 Å and all at 8.00 Å", "energy_meV_per_magnetic_atom": 13.3}]}, "structure": {"cell": {"a": 7.289, "b": 12.625, "c": 7.998, "beta": 107.68}, "sites": [["Rb", "2a", 0, 0, 0], ["Rb", "4g", 0, 0.3309, 0], ["Ce", "4h", 0, 0.1665, 0.5], ["Th", "2d", 0, 0.5, 0.5], ["S", "4i", 0.2424, 0, 0.7021], ["S", "8j", 0.2297, 0.3375, 0.7013]], "relaxed_in": "r²SCAN+rVV10", "starting_structure": "a calculated one from the Alexandria database"}, "ground_state": {"method": "r²SCAN+rVV10", "program": "dft", "energy_above_hull_meV_per_atom": 19}, "notes_on_the_results": {"notes": ["By their coarse meshes of k-points, the list's energies can be several meV off.", "The magnetic order is undecided, since the lowest states are too close to rank with confidence. One of them has a net moment of 2.7 μB per formula unit, and the values are for another. Spins are parallel out to 7.29 Å, and opposed in all of the Ce–Ce pairs at 8.00 Å and in none at 8.42 Å. The spins form alternating (001) layers, 7.6 Å apart.", "This is the lowest state found from 14 collinear starts. The list's distances and energies, per Ce, are from rougher runs with fewer k-points, on the structure relaxed from parallel spins. With the full k-points, and relaxed only where that promised a gain, this state lies 3.9 meV per Ce below parallel spins. Relaxing this order promised next to no gain, so its structure is the one to which the parallel start relaxed. The list leaves out further states, from +7.1 up.", "The ground state's Fermi level lies about 0.3 eV above a gap of about 0.4 eV, with 2 electrons between them for every 24 atoms."]}}